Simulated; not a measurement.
{"formula": "CuZnSi2O6", "space_group": "C2/c", "property": "magnetic ordering temperature, exchange couplings and magnons", "method": {"name": "r²SCAN+U (U = 3 eV on Cu) fit to collinear orders' energies, with a classical Monte Carlo", "program": "The DFT code and UppASD 6.0.2", "known_error": "Our tests had too few crystals with such spins to give its error."}, "notes": ["These values belong to the calculated collinear order, which may well not be the real one, and another order would have others.", "The couplings are from the energies of collinear orders, with the relaxed crystal held. 15 runs were made, in cells of up to 40 atoms. The k-meshes have 24 to 45 points.", "Without a U, this fit gave KCuF₃ five times its measured temperature, so with spins on Cu its temperatures may be far too high.", "The model leaves out anisotropy, which can hold a collinear order against a small gain.", "The Curie–Weiss temperature is much rougher than an ordering temperature, and can have the wrong sign where couplings compete.", "A coupling's neighbours are the number of such pairs that an atom of its first site has, on average.", "With the same couplings, quantum spins S would have mean-field and Curie–Weiss temperatures (S + 1)/S times as large as these classical ones.", "With a U the couplings and magnons may still be too strong. Classical spins order too low, which can hide that in the temperature.", "The remaining notes are on the crystal's structure and ground state.", "In our tests on ten oxides and oxychlorides of divalent Cu, the gap in r²SCAN with a U missed measured ones by 0.4 eV on average, and was from 1.0 too narrow to 0.4 too wide.", "r²SCAN+U can choose the wrong magnetic order, or give one to a crystal that really has none."], "caution": "Some of these results are doubtful; see the notes after them.", "values": {"neel_temperature_K": null, "mean_field_temperature_K": null, "curie_weiss_temperature_K": -3.0, "model_keeps_the_order": false, "magnon_bandwidth_meV": null, "mean_spins_with_what_they_induce_μB": {"Cu": 1.0}, "chief_couplings": [{"pair": "Cu–Cu", "distance_Å": 3.24, "neighbours": 2, "spins": "opposed", "J_meV": 0.06}, {"pair": "Cu–Cu", "distance_Å": 5.24, "neighbours": 2, "spins": "parallel", "J_meV": 0.02}, {"pair": "Cu–Cu", "distance_Å": 5.36, "neighbours": 2, "spins": "opposed", "J_meV": -0.45}, {"pair": "Cu–Cu", "distance_Å": 6.76, "neighbours": 4, "spins": "parallel", "J_meV": -0.01}, {"pair": "Cu–Cu", "distance_Å": 6.94, "neighbours": 2, "spins": "opposed", "J_meV": -0.02}, {"pair": "Cu–Cu", "distance_Å": 7.33, "neighbours": 4, "spins": "parallel", "J_meV": 0.0}]}, "structure": {"cell": {"a": 9.839, "b": 9.277, "c": 5.236, "beta": 112.2}, "sites": [["Cu", "4e", 0, 0.103, 0.25], ["Zn", "4e", 0, 0.7631, 0.25], ["Si", "8f", 0.1992, 0.4141, 0.2417], ["O", "8f", 0.1208, 0.0899, 0.634], ["O", "8f", 0.1229, 0.2615, 0.1273], ["O", "8f", 0.148, 0.4714, 0.4854]], "relaxed_in": "r²SCAN+U (U = 3 eV on Cu)", "starting_structure": "a calculated one from the Materials Project"}, "ground_state": {"method": "r²SCAN+U", "program": "dft", "energy_above_hull_meV_per_atom": 39, "magnetic_order": "antiferromagnetic"}, "notes_on_the_results": {"notes": ["They are fitted to E = −Σ J e·e over pairs of unit vectors, so a positive J favours parallel spins. There are 6 couplings, out to 7.3 Å, which take in those of longer bonds. The fit misses the energies by 0.00 meV per spin, where those energies span 1.1 meV per spin. One of the orders lies 0.13 meV per spin below the calculated order.", "All of one atom's couplings add up to: Cu +0.86 meV. In such a sum each counts as positive where it favours this order. In the model, parallel spins lie 0.82 meV per spin above this order, with the structure held.", "Cooled in UppASD, the model ends in another collinear order, 0.13 meV per spin below this order. That gain is 23.3% of the cooled state's energy. In that state the Cu–Cu pairs at 3.24 Å that are opposed in this order have a mean cosine of +1.00, and the Cu–Cu pairs at 6.76 Å that are parallel in this order have a mean cosine of −1.00.", "In a classical Monte Carlo (UppASD) the cooled state orders at 2.4 K, against 4.3 K in mean field. Since that state isn't the collinear order that was calculated, neither of its temperatures is given as a value."]}, "run_times": {"this_property": ["r²SCAN+U single point, 2 runs (20 atoms, 45 k-points, spin-polarised): 10 to 39 s each on 4 vCPUs.", "r²SCAN+U single point, 13 runs (40 atoms, spin-polarised): from 10 s (24 k-points) to 20 s (36 k-points) on 16 vCPUs (AMD EPYC), summing to 3.2 min.", "UppASD, classical Heisenberg Monte Carlo temperature scan with the model's ground state (2 spins and 16 couplings per cell, supercells of some thousands of spins): 32 s on 16 vCPUs (AMD EPYC).", "Together these used 62 vCPU-minutes."]}}